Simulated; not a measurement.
{"formula": "Mn4ZnInC2", "space_group": "P-6m2", "property": "Bader charges", "method": {"name": "r²SCAN, with Bader's analysis of the density", "program": "our DFT code", "known_error": "In our tests on over 100 crystals, our DFT code's and VASP's mean charges of an element differed by 0.01 e in the median, and by about 0.3 e at most, in perchlorates, where our DFT code's match a calculation with all the electrons."}, "notes": ["A Bader charge is not an oxidation state: in a salt it's usually smaller, and in an alloy it also counts how the atoms share the space.", "Our own script averages the atoms' charges, and gives any maximum of the density on a bond between two like atoms of a non-metal or metalloid to those atoms.", "Electrons between the atoms, as in an electride, count as an atom's unless the density has a maximum there.", "The remaining notes are on the crystal's structure and ground state.", "r²SCAN can give a metal moments that are too large, or that the real one lacks, and can choose the wrong order."], "values": {"mean_charges_e": {"Mn": 0.83, "Zn": -0.28, "In": -0.24, "C": -1.41}, "mean_basin_volumes_Å3": {"Mn": 10.4, "Zn": 16.5, "In": 19.8, "C": 9.8}}, "structure": {"cell": {"a": 2.95, "c": 12.952}, "sites": [["Mn", "2g", 0, 0, 0.3223], ["Mn", "2h", "1/3", "2/3", 0.1618], ["Zn", "1a", 0, 0, 0], ["In", "1d", "1/3", "2/3", 0.5], ["C", "2i", "2/3", "1/3", 0.2417]], "relaxed_in": "r²SCAN", "starting_structure": "a calculated one from the Open Quantum Materials Database"}, "ground_state": {"method": "r²SCAN", "program": "our DFT code", "energy_above_hull_meV_per_atom": 39, "magnetic_order": "antiferromagnetic"}, "run_times": {"this_property": ["Our DFT code, r²SCAN single point with Bader charges (8 atoms, 1,156 k-points, spin-polarised): 32 s on 16 vCPUs (AMD EPYC)."]}}